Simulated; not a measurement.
{"formula": "Te", "space_group": "P3_121", "property": "barrier to an atom's migration", "of": {"atom": "Te", "mechanism": "vacancy", "path": "the easiest that leads in all three directions"}, "method": {"name": "r²SCAN+rVV10 in a supercell, on paths from nudged elastic bands in the learned potential PET-MAD", "program": "The DFT code, with UPET 0.3.1 and ASE 3.30 for the paths"}, "notes": ["The barrier is the least energy, above the lowest form of one isolated vacancy, at which the hops that were found join into one network in three directions. The energy to make the vacancy, its binding to other defects, and zero-point motion are left out.", "The supercell has 54 atoms and repeats every 13.4 Å, with the crystal's lattice held. The supercell is neutral, but its vacancy may pass charge to the crystal's bands, and a real one may be charged.", "The potential's own values come from structures that the learned potential PET-MAD relaxed and DFT didn't. The potential was trained on r²SCAN.", "Fixed settings of the search for hops, unless a run says otherwise: BFGS relaxes the defect's forms to 0.015 eV/Å or for 150 steps, whichever comes first. A band starts with 5 to 9 images between its ends, and has springs of 1 eV/Å² and the improved tangent. FIRE moves it to 0.3 eV/Å or for 25 steps, and then, with its top image climbing and looser limits for the others, to 0.04 eV/Å or for 80 steps. A band that passes a resting place is split there. A top image that hasn't settled is then moved on its own, by BFGS. A hop is given up if its ends relax to other places, if over 0.12 eV/Å is left on its top image, or if an atom jumps over 2.2 Å between images. In a larger cell BFGS relaxes each form and saddle to 0.01 eV/Å or for 110 steps, with a saddle kept from moving along its band. Any band still running 120 minutes into the search is stopped, and so is any relaxation at 180 minutes.", "Fixed settings of DFT's correction of a hop: it takes up to 10 quasi-Newton steps, which start from the potential's force constants and move no atom over 0.2 Å. They end once the next is predicted to change the energy by under 0.02 eV, or 0.06 after the last that is allowed, and that change is added. A saddle whose first forces reach 0.15 eV/Å (rms) is also tested by a step off it, if any step is left.", "The values leave out spin–orbit coupling.", "The remaining notes are on the crystal's structure and ground state.", "The ground state's two gaps alone don't show whether spin–orbit coupling has inverted the bands.", "With spin–orbit coupling a gap in r²SCAN+rVV10 is usually too narrow, unless the bands are inverted, so it needn't be nearer the real one than the gap without."], "caution": "Some of these results are doubtful; see the notes after them.", "structure": {"cell": {"a": 4.466, "c": 5.949}, "sites": [["Te", "3a", 0.2649, 0, "1/3"]], "relaxed_in": "r²SCAN+rVV10", "starting_structure": "a measured one from the Crystallography Open Database"}, "values": {"barrier_in_all_three_directions_eV": 0.76, "hops_calculated_in_DFT": [{"between": "two Te sites", "length_Å": 3.5, "saddle_above_the_lowest_form_eV": 0.76}], "neighbours_of_the_moving_atom": {"at_the_limiting_saddle": "4 Te at 2.83 to 3.31 Å", "nearest_other_atom_there": "Te at 3.62 Å", "nearest_Te_there_had_they_not_moved": "3.20 to 3.56 Å", "nearest_Te_when_it_is_on_its_lattice_site": "2 at 2.85 Å"}, "by_the_learned_potential_alone": {"barrier_in_all_three_directions_without_size_correction_eV": 0.53, "energies_along_the_limiting_hop_without_size_correction_eV": [0.0, 0.13, 0.41, 0.52, 0.53, 0.46, 0.34, 0.13, 0.01], "limiting_hop_bows_by_Å": 0.3}}, "ground_state": {"method": "r²SCAN+rVV10", "program": "dft", "energy_above_hull_meV_per_atom": 0, "magnetic_order": "none"}, "notes_on_the_results": {"notes": ["The barrier isn't corrected for the strain between the defect and its periodic copies, which is often worth 0.1 eV. The potential's correction, from a cell of 324 atoms (23.7 Å), wasn't applied, since the potential is too far from r²SCAN+rVV10 here.", "With the vacancy at rest the supercell has an empty level that is no higher than the top of the crystal's valence band, so the vacancy itself is probably charged.", "The supercell's net moment is 0.0 μB with the vacancy at rest, and 0.5 at the saddle. Each was started from one pattern of spins, and other states of the spins or orbitals, which weren't searched, could shift the barrier.", "On the potential's vacancy and saddle, r²SCAN+rVV10 found forces of 0.24 eV/Å (rms). Relaxing them in r²SCAN+rVV10 moved atoms by up to 0.28 Å. That took 2 steps for the vacancy and 4 steps for the saddle.", "The easiest path, which crosses the crystal along c, takes 0.23 eV with a size correction, by a calculation that rests partly on structures which only the potential relaxed.", "For such a defect a potential can be much farther from DFT than for a simple ion in a salt. To the potential this lattice is squeezed, with a mean pressure of 1.2 GPa, which can shift its own values.", "In the supercell the potential has 0.17 eV for the saddle that limits its own easiest path, and on the same structures, with no atom moved, a second potential, PET-OMat, has 0.14 eV.", "The search follows a limited number of forms and hops, and can miss a lower path. Of 6 candidate hops, 2 were followed to a saddle.", "The remaining notes are on the crystal's structure and ground state.", "Learned potentials relaxed some other structures of this formula and put them higher, and DFT didn't calculate them, so one may still be lower.", "In r²SCAN+rVV10, a gap as narrow as this crystal's is often half the real one, or less."]}, "run_times": {"this_property": ["The learned potential PET-MAD, relaxations and nudged elastic bands for a vacancy's hops (53 atoms, at least 2 paths, minima and saddles relaxed again with 323 atoms): 69 s on 16 vCPUs (Intel Xeon).", "The learned potential PET-MAD, finite-difference Hessian to precondition DFT's steps, 2 runs (53 atoms): 24 to 30 s each on 4 vCPUs (AMD EPYC).", "r²SCAN+rVV10 single point, 9 runs (53 atoms, 4 k-points, spin-polarised): 23 to 63 s each on 16 vCPUs (AMD EPYC), summing to 5.3 min.", "Together these used 1.8 vCPU-hours."]}}